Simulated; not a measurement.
{"formula": "Mg3ZnSn2", "space_group": "Ibam", "property": "electric field gradients and quadrupole couplings", "method": {"name": "r²SCAN", "program": "dft", "known_error": "In our tests on 74 crystals, 83 quadrupole couplings of various elements lay typically 10% from the measured ones, and within 25% four times in five, though small ones can be far off."}, "notes": ["The gradients are for atoms at rest. Vzz is the tensor's principal value of largest size. A coupling is the size of eQVzz/h, for the isotope's tabulated quadrupole moment Q (Stone, IAEA, INDC(NDS)-0833, 2021). A site's number counts its element's sites in the structure's order.", "Spin–orbit coupling is left out, which can move the gradients at and beside Sn. In our tests it moved some heavy elements' by next to nothing, and Bi's in Bi₂Se₃ by over half.", "The remaining notes are on the crystal's structure and ground state.", "r²SCAN puts grey tin, the reference for Sn, about 0.1 eV per atom too far below white tin, the metal (against the real difference in Mehl et al., arXiv:2010.07168). So a metal's formation energy can be about 0.1 eV too high for each Sn atom, as our fit to measured intermetallics also finds, with a wide scatter. That changes its energy above the hull only where elemental Sn is a competing phase."], "caution": "Some of these results are doubtful; see the notes after them.", "values": {"sites": {"Mg1": {"Vzz_1e21_V_per_m2": -0.13, "asymmetry": 0.3, "isotope": "25Mg", "quadrupole_coupling_size_MHz": 0.608, "highest_NQR_line_MHz": 0.179}, "Mg2": {"Vzz_1e21_V_per_m2": 0.73, "asymmetry": 0.49, "isotope": "25Mg", "quadrupole_coupling_size_MHz": 3.52, "highest_NQR_line_MHz": 1.01}, "Zn": {"Vzz_1e21_V_per_m2": 1.79, "asymmetry": 0.15, "Vzz_axis": "along c", "isotope": "67Zn", "quadrupole_coupling_size_MHz": 5.29, "highest_NQR_line_MHz": 1.58}, "Sn": {"Vzz_1e21_V_per_m2": -7.34, "asymmetry": 0.52}}}, "structure": {"cell": {"a": 5.959, "b": 14.329, "c": 6.375}, "sites": [["Mg", "4a", 0, 0, 0.25], ["Mg", "8j", 0.2471, 0.1694, 0], ["Zn", "4b", 0.5, 0, 0.25], ["Sn", "8j", 0.2402, 0.3707, 0]], "relaxed_in": "r²SCAN", "starting_structure": "a calculated one from the Alexandria database"}, "ground_state": {"method": "r²SCAN", "program": "dft", "energy_above_hull_meV_per_atom": 102, "magnetic_order": "none"}, "notes_on_the_results": {"notes": ["At Mg1, Mg2 and Sn, a coarser mesh of k-points may change the gradient by up to a quarter, or by 0.04 × 10²¹ V/m² where it is small."]}, "run_times": {"this_property": ["r²SCAN single point with electric field gradients, 2 runs (12 atoms): 9 s (320 k-points) and 11 s (768 k-points) on 16 vCPUs (AMD EPYC)."]}}